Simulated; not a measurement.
{"formula": "Yb2(C2O4)(HPO3)2·4H2O", "space_group": "P-1", "property": "band gap and magnetic moments under pressure", "method": {"name": "r²SCAN, from cells of slightly less and more volume with the shape and atoms relaxed, at 0 K", "program": "dft", "known_error": "In our tests of r²SCAN on nine mostly stiff crystals without moments, the gap's dE/d ln V was on average 1.0 eV from the measured one and its dE/dP 7 meV per GPa, though a soft crystal's error per GPa can be many times that, and those tests say nothing of a magnet's slopes."}, "notes": ["The slopes leave out spin–orbit coupling, which can change them.", "The remaining notes are on the crystal's structure and ground state.", "r²SCAN binds trivalent Yb too weakly, by about 0.6 eV for each Yb atom beyond its usual error, and divalent YbCl₂ by 0.4, in our tests against measurement. It also puts Yb's filled 4f levels too high, which narrows the gap of a compound of divalent Yb or closes it.", "Beside the open 4f shell of trivalent Ce, Eu or Yb, the gap in r²SCAN usually opens at the 4f levels, and was 4 to 8 times too narrow in our tests on five oxides.", "With spin–orbit coupling a gap in r²SCAN is usually too narrow, so it needn't be nearer the real one than the gap without.", "r²SCAN can choose the wrong magnetic order, or give one to a crystal that really has none."], "caution": "The crystal's structure or ground state is in some doubt; see the notes after the results.", "values": {"gap_slope_with_pressure_meV_per_GPa": 38.3, "gap_slope_with_log_volume_eV": -1.74, "least_direct_gap_slope_with_log_volume_eV": -1.74, "log_moment_slope_with_log_volume": 0.02, "hydrostatic_bulk_modulus_GPa": 45.3}, "structure": {"cell": {"a": 6.391, "b": 6.794, "c": 7.49, "alpha": 110.76, "beta": 94.76, "gamma": 91}, "sites": [["Yb", "2i", 0.1239, 0.2199, 0.4338], ["H", "2i", 0.1695, 0.5164, 0.8153], ["H", "2i", 0.2766, 0.3208, 0.8532], ["H", "2i", 0.3903, 0.7082, 0.2922], ["H", "2i", 0.5481, 0.1549, 0.9346], ["H", "2i", 0.5436, 0.7612, 0.8694], ["C", "2i", 0.0681, 0.9092, -0.0002], ["P", "2i", 0.3317, 0.7438, 0.4757], ["O", "2i", 0.0662, 0.7591, 0.8421], ["O", "2i", 0.1699, 0.9247, 0.1541], ["O", "2i", 0.1788, 0.5634, 0.4651], ["O", "2i", 0.1975, 0.9399, 0.5349], ["O", "2i", 0.2003, 0.3677, 0.7572], ["O", "2i", 0.4242, 0.2152, 0.9952], ["O", "2i", 0.468, 0.2315, 0.3927]], "relaxed_in": "r²SCAN", "starting_structure": "a measured one from the Crystallography Open Database"}, "ground_state": {"method": "r²SCAN", "program": "dft", "energy_above_hull_meV_per_atom": 109, "band_gap_eV": 0.89, "band_gap_with_spin_orbit_eV": 0.75, "magnetic_order": "ferromagnetic", "kind_of_order_is_decided_in_this_method": false}, "notes_on_the_results": {"notes": ["With 2% less and more volume (steps of 0.02 in ln V), and the shape and atoms relaxed, in the same magnetic order, the pressure changes by +0.94 and −0.87 GPa, which is a bulk modulus of 45.3 GPa. Each 1% of volume changes a by 0.24%, b by 0.23% and c by 0.66%, and the angles too.", "The r²SCAN gap changes by +33 meV when squeezed and by −36 meV when stretched, so dE/d ln V is −1.74 eV and dE/dP is 38.3 meV per GPa.", "The gap stays direct, so the least direct gap has nearly the same slope.", "The integral of the spin density's size, which is 0.07 μB per atom, changes by −0.04% when squeezed and by +0.05% when stretched, so d ln m/d ln V is 0.02. The net moment doesn't change.", "The remaining notes are on the crystal's structure and ground state.", "The magnetic order is undecided, since the lowest states are too close to rank with confidence.", "The gap depends on the order: in r²SCAN and on the same k-points, another state, with opposed spins and no net moment, has a gap that is 0.10 eV wider."]}, "run_times": {"this_property": ["r²SCAN relaxation in a fixed cell, 11 runs (30 atoms, 120 k-points, spin-polarised): from 1.9 min (1 step) to 12 min (9 steps) on 16 vCPUs, summing to 81 min.", "r²SCAN single point with band energies, 3 runs (30 atoms, 120 k-points, bands at 85 k-points, spin-polarised): 48 to 68 s each on 16 vCPUs, summing to 2.8 min.", "Together these used 22 vCPU-hours."]}}